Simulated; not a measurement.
{"formula": "ScTi5Ga3", "space_group": "P6_3/mcm", "property": "Bader charges", "method": {"name": "r²SCAN, with Bader's analysis of the density", "program": "our DFT code", "known_error": "In our tests on over 100 crystals, our DFT code's and VASP's mean charges of an element differed by 0.01 e in the median, and by about 0.3 e at most, in perchlorates, where our DFT code's match a calculation with all the electrons."}, "notes": ["Sites are numbered by element in the order of the structure's list, and are given only where an element's atoms differ by 0.05 e or more.", "A Bader charge is not an oxidation state: in a salt it's usually smaller, and in an alloy it also counts how the atoms share the space.", "Our own script averages the atoms' charges, and gives any maximum of the density on a bond between two like atoms of a non-metal or metalloid to those atoms.", "Electrons between the atoms, as in an electride, count as an atom's unless the density has a maximum there.", "The remaining notes are on the crystal's structure and ground state.", "r²SCAN can give a metal moments that are too large, or that the real one lacks, and can choose the wrong order."], "caution": "The crystal's structure or ground state is in some doubt; see the notes after the results.", "values": {"mean_charges_e": {"Sc": 1.25, "Ti": 0.82, "Ga": -1.78}, "charges_of_unlike_sites_e": {"Ti1": 0.73, "Ti2": 0.87}, "mean_basin_volumes_Å3": {"Sc": 11.8, "Ti": 13.4, "Ga": 24.0}}, "structure": {"cell": {"a": 7.89, "c": 5.601}, "sites": [["Sc", "2b", 0, 0, 0], ["Ti", "4d", "1/3", "2/3", 0], ["Ti", "6g", 0.3447, 0, 0.25], ["Ga", "6g", 0.6703, 0, 0.25]], "relaxed_in": "r²SCAN", "starting_structure": "a calculated one from the Alexandria database"}, "ground_state": {"method": "r²SCAN", "program": "our DFT code", "energy_above_hull_meV_per_atom": 46, "magnetic_order": "antiferromagnetic"}, "notes_on_the_results": {"notes": ["The remaining notes are on the crystal's structure and ground state.", "In its magnetic order, a distortion shifts atoms by up to 0.02 Å, which is averaged out in the structure that is given."]}, "run_times": {"this_property": ["Our DFT code, r²SCAN single point with Bader charges (18 atoms, 441 k-points, spin-polarised): 4.4 min on 16 vCPUs (Intel Xeon)."]}}